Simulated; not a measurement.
{"formula": "MgIn", "space_group": "P4/mmm", "property": "phonon spectrum", "method": {"name": "harmonic phonons by finite displacements in r²SCAN", "program": "The DFT code for the forces and phonopy 4.13 for the interpolation, with our own scripts for the force constants and sums", "known_error": "In our tests on crystals that r²SCAN makes metals without moments, the entropy at 298 K was typically 2% from the measured one and at worst 13% too low (13 crystals), the highest optical frequency at Γ, without any longitudinal shift, typically 4% and at worst 14% (14), and the zone's boundary wasn't tested."}, "notes": ["The force constants are from frozen waves at 10 distinct wavevectors, on a superlattice that is at least 12 Å across.", "The electrons are smeared by 0.15 eV, which weakens any anomaly that comes from the Fermi surface.", "The sums over the modes are given whether or not the crystal survives to each temperature, and leave out anharmonicity, thermal expansion and the electrons' part.", "The k-points can move a metal's low modes far: in our tests a denser mesh raised one by half in one metal, and made a large imaginary one real in another.", "An instability that the Fermi surface causes between the calculated wavevectors could be missed, as could a weak one to a uniform strain.", "The Debye temperature is that of a Debye spectrum with the same mean frequency, and can lie far from the usual one, which rests on the sound waves.", "The dispersion's lines are in the reciprocal axes of the conventional cell, and run from Γ up to the wave that doubles the primitive cell. A point with * is interpolated, which is least sure for the lowest branches, and can make a real mode imaginary."], "values": {"has_imaginary_modes": false, "highest_frequency_cm-1": 231, "optical_frequencies_at_gamma_cm-1": [139, 139, 201], "frequencies_at_zone_boundary_cm-1": {"Z": [49, 49, 94, 113, 113, 191], "X": [60, 84, 108, 109, 171, 222], "R": [62, 63, 73, 115, 203, 231], "M": [80, 93, 93, 173, 219, 219], "A": [89, 106, 106, 164, 214, 214]}, "dispersion_cm-1": {"(ζ, 0, 0)": {"ζ = 0": [0, 0, 0, 139, 139, 201], "ζ = 1/8*": [19, 20, 50, 136, 153, 198], "ζ = 1/4*": [37, 46, 85, 127, 183, 189], "ζ = 3/8*": [53, 72, 103, 115, 178, 211], "ζ = 1/2": [60, 84, 108, 109, 171, 222]}, "(ζ, ζ, 0)": {"ζ = 0": [0, 0, 0, 139, 139, 201], "ζ = 1/8*": [28, 38, 64, 147, 153, 195], "ζ = 1/4": [58, 69, 94, 176, 182, 183], "ζ = 3/8*": [77, 87, 96, 173, 207, 209], "ζ = 1/2": [80, 93, 93, 173, 219, 219]}, "(0, 0, ζ)": {"ζ = 0": [0, 0, 0, 139, 139, 201], "ζ = 1/8*": [19, 19, 36, 136, 136, 200], "ζ = 1/4*": [35, 35, 67, 128, 128, 196], "ζ = 3/8*": [45, 45, 87, 118, 118, 192], "ζ = 1/2": [49, 49, 94, 113, 113, 191]}}, "density_of_states": {"bin_width_cm-1": 20, "percent_of_modes": [0, 2, 8, 20, 18, 3, 6, 5, 9, 16, 9, 3]}, "mean_frequency_cm-1": 126, "mean_frequency_by_element_cm-1": {"Mg": 171, "In": 82}, "debye_temperature_of_the_mean_frequency_K": 242, "widest_gap_cm-1": 0, "zero_point_energy_meV_per_atom": 23.5, "vibrational_free_energy_meV_per_atom": {"50 K": 22, "100 K": 16, "200 K": -9, "298 K": -46, "600 K": -204, "1000 K": -472}, "vibrational_entropy_J_per_K_mol_atoms": {"50 K": 6.3, "100 K": 16.7, "200 K": 31.4, "298 K": 40.8, "600 K": 57.9, "1000 K": 70.6}, "isochoric_heat_capacity_J_per_K_mol_atoms": {"50 K": 10.9, "100 K": 18.7, "200 K": 23.0, "298 K": 24.0, "600 K": 24.7, "1000 K": 24.9}, "isochoric_specific_heat_at_298_K_J_per_g_K": 0.346, "mean_on_site_force_constant_N_per_m": {"Mg": 44, "In": 52}, "rms_displacement_along_one_axis_at_298_K_Å": {"Mg": 0.133, "In": 0.122}, "rms_displacement_along_one_axis_at_0_K_Å": {"Mg": 0.068, "In": 0.045}, "rms_displacement_by_axis_at_298_K_Å": {"Mg": {"c": 0.138, "perpendicular to c": 0.13}, "In": {"c": 0.126, "perpendicular to c": 0.12}}}, "structure": {"cell": {"a": 3.218, "c": 4.38}, "sites": [["Mg", "1a", 0, 0, 0], ["In", "1d", 0.5, 0.5, 0.5]], "relaxed_in": "r²SCAN", "starting_structure": "a measured one from the Crystallography Open Database"}, "ground_state": {"method": "r²SCAN", "program": "dft", "energy_above_hull_meV_per_atom": 0, "magnetic_order": "none"}, "notes_on_the_results": {"notes": ["The zone's boundary is listed only where a wave doubles the cell. The softest mode there has 100% of its kinetic energy on In, and moves the atoms mostly perpendicular to c. In moves furthest.", "The spectrum has no gap wider than 6 cm⁻¹."]}, "run_times": {"this_property": ["r²SCAN single point (2 atoms, 6,144 k-points): 14 s on 4 vCPUs (AMD EPYC).", "r²SCAN single point, 16 runs: from 14 s (4 atoms, 3,072 k-points) to 55 s (8 atoms, 1,536 k-points) on 16 vCPUs (AMD EPYC), summing to 8.5 min.", "phonopy, phonon spectrum and thermal properties from given force constants (2 atoms): 1 s on 4 vCPUs (AMD EPYC).", "phonopy, phonon density of states from given force constants (2 atoms): 2 s on 4 vCPUs (AMD EPYC).", "phonopy, phonon dispersion from given force constants (2 atoms): 1 s on 4 vCPUs (AMD EPYC).", "Together these used 2.3 vCPU-hours."]}}